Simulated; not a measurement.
{"formula": "LaYB12", "space_group": "Fm-3m", "property": "optical response and colour of a metal", "method": {"name": "r²SCAN", "program": "dft", "known_error": "In our tests on 21 metals, its reflectance near 633 nm missed the measured one by 4 percentage points in the median, but by 19 to 28 in copper, TiN and AuAl₂, and in an earlier test by 38 in VN."}, "notes": ["The spectrum is that of independent particles, without local fields or spin–orbit coupling. The free electrons' damping isn't calculated, but taken as 0.1 eV. The transitions between bands are smeared by 0.1 eV, and their lifetimes, which would smooth peaks and dips, are left out.", "A reflectance is a flat surface's at normal incidence, and the colour is that of its mirror reflection in daylight. They and ε are means over polarisations. The film is free-standing and has that mean ε, and the sunlight is AM1.5G. The sphere is far smaller than the wavelength, and a value for a range is a mean over photon energy. The dip is the lowest clear local minimum from 390 to 750 nm, and its place is only rough.", "r²SCAN misplaces the f levels of La, so the transitions from or to them are unreliable.", "The lowest plasmon is taken as the first energy at which ε₁ rises through zero with an ε₂ under 2, or under 5 if that zero is sharp. The strongest peak of energy loss can lie far higher."], "values": {"unscreened_plasma_energy_of_free_electrons_eV": 5.78, "lowest_plasmon_eV": 1.81, "interband_onset_eV": null, "width_of_clear_window_above_plasmon_eV": 0.21, "reflectance_percent": {"450 nm": 27, "550 nm": 20, "633 nm": 7, "650 nm": 5}, "permittivity_at_633_nm": {"ε1": 2.3, "ε2": 1.2}, "dip_in_reflectance": {"wavelength_nm": 660, "reflectance_percent": 4}, "interband_ε2": {"0.5 eV": 1.8, "0.75 eV": 0.65, "1 eV": 0.41, "1.25 eV": 0.28, "1.5 eV": 0.23, "2 eV": 0.88, "3 eV": 6.2, "5 eV": 8.3}, "colour_CIELAB": {"L*": 50, "a*": -12, "b*": -16, "C*": 20}, "sunlight_absorbed_by_an_opaque_piece_percent": 44, "daylight_through_a_10_nm_film_percent": 73, "absorption_of_a_small_sphere_in_water_um2_per_um3": {"400 to 700 nm": 9.4, "700 to 1350 nm": 27}, "mean_interband_ε2_from_800_to_2500_nm": 0.54}, "structure": {"cell": {"a": 8.244}, "sites": [["La", "4a", 0, 0, 0], ["Y", "4b", 0.5, 0.5, 0.5], ["B", "48g", 0.0997, 0.25, 0.25]], "relaxed_in": "r²SCAN", "starting_structure": "a guess, made by putting other elements into another crystal's structure, and relaxing or resizing it with learned potentials"}, "ground_state": {"method": "r²SCAN", "program": "dft", "energy_above_hull_meV_per_atom": 10, "magnetic_order": "none"}, "notes_on_the_results": {"notes": ["With the transitions between bands, the lowest plasmon lies at 1.81 eV, where the mean ε₁ rises through zero and ε₂, with the free electrons' part, is 0.95.", "Up to 8 eV, the mean ε₂ of the transitions between bands has local peaks of 9.6 at 3.3 eV and 10 at 4.6 eV. It is already over 1 at 0.3 eV, the lowest energy that is looked at, so no onset is given. But it falls under 1 higher up. Counting only energies below 5 eV, it stays there longest from 0.63 eV, and that stretch ends at 2.02 eV. It stays under 1 from the plasmon up to 2.02 eV, which is a clear window of 0.21 eV.", "Between 0.5 and 5 eV, a small sphere of it in water absorbs with its most prominent peak at 1.62 eV, where its cross-section for each volume is 168 μm² per μm³ and ε is −3.5 + 1.0i. The sphere's plasmon needs ε₁ near −3.5 and a small ε₂."]}, "run_times": {"this_property": ["r²SCAN single point with independent-particle optics (14 atoms, 432 k-points, 95 bands, k·p interpolation between the k-points): 36 s on 4 vCPUs (AMD EPYC)."]}}